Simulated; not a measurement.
{"formula": "Y2AgCuO4", "space_group": "P-6m2", "property": "refractive index and optical absorption", "method": {"name": "r²SCAN by independent particles, moved to HSE06's gap, without excitons, local fields, phonons or spin–orbit coupling", "program": "dft", "known_error": "In our tests on 54 crystals with direct gaps over 1.2 eV, it missed the refractive index measured below the gap by 3% on average, while Abbe numbers were about a quarter too high, and absorption near the edge was often only half the measured."}, "notes": ["The onsets share the error of HSE06's gap. In our tests on 80 compounds of Cu or Ag, HSE06 missed the measured gap by 0.35 eV on average, and was usually too narrow.", "The remaining notes are on the crystal's structure and ground state.", "r²SCAN binds monovalent Cu in oxides too weakly against divalent Cu and the metal, by about 0.1 eV for each Cu atom in our test against measurement. So it makes Cu₂O unstable against CuO and Cu, though the real one is stable.", "r²SCAN puts Cu's and Ag's filled d levels too high, so such a compound's gap is typically 0.8 to 1.5 eV too narrow, and can close."], "structure": {"cell": {"a": 3.518, "c": 11.87}, "sites": [["Ag", "1a", 0, 0, 0], ["Y", "2h", "1/3", "2/3", 0.2607], ["Cu", "1f", "2/3", "1/3", 0.5], ["O", "2g", 0, 0, 0.1734], ["O", "2i", "2/3", "1/3", 0.3476]], "relaxed_in": "r²SCAN", "starting_structure": "a calculated one from the Open Quantum Materials Database"}, "values": {"refractive_index_at_long_wavelengths": 2.05, "electronic_permittivity": 4.2, "refractive_index_at_589_nm": 2.12, "refractive_index_at_589_nm_by_polarisation": {"across c": 2.16, "along c": 2.04}, "birefringence_at_long_wavelengths": 0.096, "birefringence_at_589_nm": 0.122, "abbe_number": 19, "onset_of_direct_absorption_at_1_per_μm_eV": 4.02, "onset_above_band_gap_eV": 0.61, "onset_of_direct_absorption_at_10_per_μm_eV": 4.28, "direct_absorption_at_589_nm_per_μm": 0, "efficiency_of_an_ideal_solar_cell_0.5_μm_thick_by_direct_absorption_percent": 0.0}, "ground_state": {"method": "r²SCAN", "program": "dft", "energy_above_hull_meV_per_atom": 76, "magnetic_order": "none"}, "notes_on_the_results": {"notes": ["Every transition is moved up by 1.16 eV, which makes the least direct gap 3.85 eV, as in HSE06. The band gap in HSE06 is 3.41 eV, and without phonons nothing is absorbed between the two.", "The transition across r²SCAN's least direct gap, at Γ, is forbidden or nearly so: its Kane energy 2|p|²/m is under 0.01 eV. The first transition at that point whose mean Kane energy is 1 eV or more lies 1.85 eV higher.", "The polarisations' onsets lie close together: their spread, from where one reaches 1 per μm to where all do, is 0.03 eV.", "Up to 11 eV, the mean ε₂, smoothed, has peaks of 5.9 at 5.2 eV, 5.0 at 6.9 eV, 3.2 at 8.7 eV and 3.8 at 9.6 eV."]}, "run_times": {"this_property": ["HSE06 single point with band energies (8 atoms, 98 k-points, bands at 4 k-points): 20 s on 16 vCPUs (AMD EPYC).", "r²SCAN single point with independent-particle optics, 2 runs (8 atoms, 192 k-points): 13 s (1 k-point for the optics, 24 empty bands) and 3.2 min (37 empty bands) on 4 vCPUs (AMD EPYC).", "Together these used 19 vCPU-minutes."]}}